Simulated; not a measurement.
{"formula": "As2S5", "space_group": "Fdd2", "property": "Bader charges", "method": {"name": "r²SCAN+rVV10, with Bader's analysis of the density", "program": "our DFT code", "known_error": "In our tests on over 100 crystals, our DFT code's and VASP's mean charges of an element differed by 0.01 e in the median, and by about 0.3 e at most, in perchlorates, where our DFT code's match a calculation with all the electrons."}, "notes": ["Sites are numbered by element in the order of the structure's list, and are given only where an element's atoms differ by 0.05 e or more.", "A Bader charge is not an oxidation state: in a salt it's usually smaller, and in an alloy it also counts how the atoms share the space.", "Our own script averages the atoms' charges, and gives any maximum of the density on a bond between two like atoms of a non-metal or metalloid to those atoms.", "The remaining notes are on the crystal's structure and ground state.", "The gap in r²SCAN+rVV10 is typically 20 to 30% too narrow, by our tests."], "structure": {"cell": {"a": 10.821, "b": 22.809, "c": 6.246}, "sites": [["As", "16b", 0.0808, 0.0623, 0], ["S", "8a", 0, 0, 0.2463], ["S", "16b", 0.0248, 0.1499, 0.1474], ["S", "16b", 0.0818, 0.4423, 0.2498]], "relaxed_in": "r²SCAN+rVV10", "starting_structure": "a calculated one from the Open Quantum Materials Database"}, "values": {"mean_charges_e": {"As": 0.85, "S": -0.34}, "charges_of_unlike_sites_e": {"S1": -0.59, "S2": -0.27, "S3": -0.29}, "mean_basin_volumes_Å3": {"As": 22.6, "S": 28.9}}, "ground_state": {"method": "r²SCAN+rVV10", "program": "our DFT code", "energy_above_hull_meV_per_atom": 65, "magnetic_order": "none"}, "run_times": {"this_property": ["Our DFT code, r²SCAN+rVV10 single point with Bader charges (14 atoms, 96 k-points): 55 s on 4 vCPUs (AMD EPYC)."]}}